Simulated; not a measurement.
{"formula": "Ag3Mg2SnS6", "space_group": "C2/m", "property": "electric field gradients and quadrupole couplings", "method": {"name": "r²SCAN", "program": "dft", "known_error": "In our tests on 74 crystals, 83 quadrupole couplings of various elements lay typically 10% from the measured ones, and within 25% four times in five, though small ones can be far off."}, "notes": ["The gradients are for atoms at rest. Vzz is the tensor's principal value of largest size. A coupling is the size of eQVzz/h, for the isotope's tabulated quadrupole moment Q (Stone, IAEA, INDC(NDS)-0833, 2021). A site's number counts its element's sites in the structure's order.", "Spin–orbit coupling is left out, which can move the gradients at and beside Sn. In our tests it moved some heavy elements' by next to nothing, and Bi's in Bi₂Se₃ by over half."], "caution": "Some of these results are doubtful; see the notes after them.", "structure": {"cell": {"a": 6.495, "b": 11.256, "c": 6.515, "beta": 106.61}, "sites": [["Ag", "2a", 0, 0, 0], ["Ag", "4g", 0, 0.3362, 0], ["Mg", "4h", 0, 0.1672, 0.5], ["Sn", "2d", 0, 0.5, 0.5], ["S", "4i", 0.2339, 0, 0.7239], ["S", "8j", 0.227, 0.3357, 0.7344]], "relaxed_in": "r²SCAN", "starting_structure": "a calculated one from the Alexandria database"}, "values": {"sites": {"Ag1": {"Vzz_1e21_V_per_m2": 1.58, "asymmetry": 0.64}, "Ag2": {"Vzz_1e21_V_per_m2": -3.99, "asymmetry": 0.41}, "Mg": {"Vzz_1e21_V_per_m2": 0.65, "asymmetry": 0.31, "Vzz_axis": "towards a neighbouring S", "isotope": "25Mg", "quadrupole_coupling_size_MHz": 3.11, "highest_NQR_line_MHz": 0.916}, "Sn": {"Vzz_1e21_V_per_m2": 0.01}, "S1": {"Vzz_1e21_V_per_m2": 8.66, "asymmetry": 0.3, "isotope": "33S", "quadrupole_coupling_size_MHz": 14.5, "highest_NQR_line_MHz": 7.37}, "S2": {"Vzz_1e21_V_per_m2": 6.73, "asymmetry": 0.65, "isotope": "33S", "quadrupole_coupling_size_MHz": 11.3, "highest_NQR_line_MHz": 6.03}}}, "ground_state": {"method": "r²SCAN", "program": "dft", "energy_above_hull_meV_per_atom": 69, "magnetic_order": "none"}, "notes_on_the_results": {"notes": ["At Ag1, Ag2, Sn, S1 and S2, a coarser mesh of k-points may change the gradient by up to a quarter, or by 0.04 × 10²¹ V/m² where it is small.", "At Sn the asymmetry comes out as 0.71. Only Vzz is given as a value, and it shows only that the gradient is near zero, since in a metal so small a one may be mostly the k-mesh's noise.", "The remaining notes are on the crystal's structure and ground state.", "The ground state's Fermi level lies about 0.4 eV below a gap of about 0.9 eV, with 1 hole between them for every 12 atoms."]}, "run_times": {"this_property": ["r²SCAN single point with electric field gradients, 2 runs (12 atoms): 17 s (432 k-points) and 20 s (864 k-points) on 16 vCPUs (AMD EPYC)."]}}